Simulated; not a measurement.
{"formula": "V2WS6", "space_group": "C2/m", "property": "magnetic ordering temperature, exchange couplings and magnons", "method": {"name": "r²SCAN linear response, with a classical Monte Carlo", "program": "The DFT code and UppASD 6.0.2"}, "notes": ["The spins are turned slightly, with all the electrons free to relax, and the energy is mapped on E = −Σ J e·e over pairs of unit vectors, so a positive J favours parallel spins.", "The Curie–Weiss temperature is much rougher than an ordering temperature, and can have the wrong sign where couplings compete.", "A coupling's neighbours are the number of such pairs that an atom of its first site has, on average.", "The values leave out spin–orbit coupling.", "The remaining notes are on the crystal's structure and ground state.", "Without a U, r²SCAN+rVV10 can turn an insulating sulfide or selenide with moments into a metal, as r²SCAN did GaV₄S₈ in our tests, though most such metals had no gap in HSE06 either.", "r²SCAN+rVV10 can give a metal moments that are too large, or that the real one lacks, and can choose the wrong order."], "caution": "Some of these results are doubtful; see the notes after them.", "structure": {"cell": {"a": 15.249, "b": 3.202, "c": 7.059, "beta": 110.01}, "sites": [["V", "4i", 0.3432, 0, 0.6894], ["W", "2a", 0, 0, 0], ["S", "4i", 0.1673, 0, 0.0799], ["S", "4i", 0.1734, 0, 0.5682], ["S", "4i", 0.5013, 0, 0.7452]], "relaxed_in": "r²SCAN+rVV10", "starting_structure": "a calculated one from the Alexandria database"}, "values": {"neel_temperature_K": null, "mean_field_temperature_K": 358, "curie_weiss_temperature_K": 6.8, "model_keeps_the_order": true, "magnon_bandwidth_meV": 313, "fastest_magnon_speed_km_per_s": 91, "slowest_magnon_speed_km_per_s": 10, "mean_spins_with_what_they_induce_μB": {"V": 0.77}, "chief_couplings": [{"pair": "V–V", "distance_Å": 3.2, "neighbours": 2, "spins": "parallel", "J_meV": 14.6}, {"pair": "V–V", "distance_Å": 3.55, "neighbours": 2, "spins": "parallel", "J_meV": -0.9}, {"pair": "V–V", "distance_Å": 5.27, "neighbours": 1, "spins": "opposed", "J_meV": -21.4}, {"pair": "V–V", "distance_Å": 5.75, "neighbours": 2, "spins": "parallel", "J_meV": 2.5}, {"pair": "V–V", "distance_Å": 6.16, "neighbours": 2, "spins": "opposed", "J_meV": -21.0}, {"pair": "V–V", "distance_Å": 6.2, "neighbours": 2, "spins": "opposed", "J_meV": 1.0}, {"pair": "V–V", "distance_Å": 8.29, "neighbours": 2, "spins": "opposed", "J_meV": 7.1}, {"pair": "V–V", "distance_Å": 9.61, "neighbours": 2, "spins": "parallel", "J_meV": 2.4}]}, "ground_state": {"method": "r²SCAN+rVV10", "program": "dft", "energy_above_hull_meV_per_atom": 117, "magnetic_order": "antiferromagnetic"}, "notes_on_the_results": {"notes": ["In this calculation it is a metal.", "All of one atom's couplings add up to: V +92.6 meV. In such a sum each counts as positive where it favours this order. The model fades them out between 12 and 24 Å, and each sum is of the faded ones, though the chief couplings are given whole. In the model, parallel spins lie 45 meV per spin above this order, with the structure held.", "In the model this order is stable against every small turn, so no spiral, canting or other order lies lower.", "In a classical Monte Carlo (UppASD) it orders at 179 K, against 358 K in mean field. In one direction the order has next to no stiffness, so the Monte Carlo's figure depends much on the shape of the sample that was simulated, and isn't given as a value.", "The magnons are from linear spin-wave theory without anisotropy. The higher magnons would be broadened by the electrons' spin flips. The model holds these small moments at a fixed size, so its magnons may be far off.", "The response is on a k-mesh of 324 points, with a smearing of 0.1 eV.", "A metal's distant couplings converge slowly. In our test on 142 metals of up to 16 atoms, by the force theorem, a k-mesh 1.5 times as fine, with the couplings faded out by 36 Å, changed the mean-field temperature by a median 1%. It changed those stiffnesses and magnon speeds that we would give as values by a median 3%, and one in ten by over 14%, and it reversed the order's stability against small turns in 9 of the metals."]}, "run_times": {"this_property": ["r²SCAN single point (18 atoms, 54 k-points, spin-polarised, light settings): 5 s on 16 vCPUs (AMD EPYC).", "r²SCAN single point with exchange couplings (18 atoms, 324 k-points, spin-polarised): 12 min on 16 vCPUs (Intel Xeon).", "UppASD, classical Heisenberg Monte Carlo temperature scan with the model's ground state and spin waves (4 spins and 1,392 couplings per cell, supercells of some thousands of spins): 5.7 min on 2 vCPUs (AMD EPYC).", "Together these used 3.4 vCPU-hours."]}}